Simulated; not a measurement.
{"step": "Al(CH3)3* → Al(CH3)2* + CH3*", "covered_by": "I*, 6 in the cell, or 5.4 a nm²", "face": "Mo(321)", "about": "Part of a network of reactions for the thermal atomic layer deposition of Mo on itself. The slab was cut from the crystal at rev-vdW-DF2's lattice (a = 3.149 Å), and is 8.2 Å thick, with its lowest 45% of atoms held. It has narrow (110) terraces, between close-packed steps. In rev-vdW-DF2's tests of this slab with Cl, CO and an adatom, a finer k-mesh than the energies' moved an energy of adsorption by up to 0.02 eV (0.9%), a wider cell (where the site was the same) by 0.010 eV (0.5%), and more held layers by 0.007 eV (0.4%), where the percentages are of those energies' mean size.", "method": "Plane-wave PAW DFT in our DFT code. rev-vdW-DF2 made the structures and vibrations, from starts that learned potentials proposed, and r²SCAN+rVV10, optB88-vdW and RPBE are single points on those structures. optB88-vdW is close kin to rev-vdW-DF2, so their agreement shows little. RPBE has no dispersion, so it binds large fragments too weakly, to the slab and to each other. A star marks what is adsorbed. Energies are electronic, with no zero-point energy unless they say so. PET-MAD ran with D3 dispersion. The slab is Mo66, with its lowest 30 atoms held, in a cell of 1.11 nm² by 25 Å, with a dipole correction. Its k-mesh is 2×2 shifted for structures and 3×3 for energies, which are extrapolated from a Gaussian smearing of 0.2 eV. Each energy had a search for lower electronic states. rev-vdW-DF2's also tested for a magnet, and the other methods have spin only where it found one. In a bond or a structure the slab's atoms are marked (s) and the layer's (l), and z is from the slab's highest atom under the layer alone. Atoms count as bonded within 1.22 times the sum of their covalent radii plus 0.1 Å, and hollows of different stacking aren't told apart. Wavenumbers are with the slab held still, so by the reduced mass the stretch of a bond to one of its atoms is too low, by up to about half where that atom is much the lighter. The layer is held still too, so the stretch of a heavy atom's bond to one of its light atoms can be several times too low. The layer's copies are spectators, and whatever the equation names is added to them. Every structure has that same count, which stay whole on the slab but are arranged anew, and its energy is taken against the layer alone, as its own search arranged it, which needn't be the lowest way. What is added can squeeze the spectators into the rest of a small cell, which can cost more than on a wide face at this coverage. Only a metal atom that is added, bare or in a complex, may bond to spectators, and not if one of its ligands is their like. Any other bond to one counts as another species, and so as another step. Whether such a layer would form, or last at a process's temperature, isn't tested here. Each reactant and product is at its lowest found, in a cell of its own with the whole layer. But Al(CH3)3* was sought by landing the free molecule, so a lower form may lie behind a barrier. A path may pass through such a form, and the values still count from the given one.", "the_layer_alone_in_rev-vdW-DF2": {"copies_by_their_bonds": {"I to 3 Mo": 3, "I to 2 Mo": 3}}, "search": "The learned potential PET-MAD began 18 scans and 40 guesses with the bonds half made, tried tops in 64 further arrangements of the spectators, and refined the lowest. DFT tried 2 of its lowest paths, and a lower one may exist. Moves between sites, of the spectators too, are taken to be faster than the step.", "known_errors": ["Against 15 barriers of small molecules on Ru, Rh, Ir and NiAl, derived from measurements (three are those of functionals that match molecular beams, one of them RPBE), the mean absolute error was 0.41 eV (46% of the mean size) in rev-vdW-DF2, 0.50 (55%) in r²SCAN+rVV10, 0.35 (39%) in optB88-vdW and 0.16 (18%) in RPBE. On average rev-vdW-DF2 put the 7 from the gas 0.56 eV (77%) too low, the 5 splittings on the surface 0.29 eV (31%) too low and the 3 recombinations 0.28 eV (22%) too high. In rev-vdW-DF2, 29 differences between them of over 0.2 eV (0.87 on average) were 58% off, and 86% had the right sign. So rev-vdW-DF2 missed our pass mark (0.2 eV and 25%, with differences under 50% off and 85% right in sign). RPBE met it. Trends between faces are barely tested. No measured case had a halogen, a precursor or a large ligand, or was on Mo or a silicide.", "In all 26 whole reactions that were checked against tabulated enthalpies (of metal halides, carbonyls and RuO₄), all four methods put the way from the gaseous precursor to the film too far uphill, by a mean 1.6 to 1.9 eV a molecule (47% to 57% of the mean size). Their spread doesn't show this error, and how it's shared among the steps is unknown.", "That check is of clean faces. Among spectators only two values were checked, water's binding among O on Ru and CO's barrier to burning among O on Rh (with 0.44 of a layer, against the measured 0.5), and the mean absolute error was 0.18 eV (20% of the mean size) in rev-vdW-DF2, 0.33 (37%) in r²SCAN+rVV10, 0.18 (21%) in optB88-vdW and 0.27 (30%) in RPBE. These are too few for a pass.", "A lower arrangement may exist. A fragment that is no step's reactant has seldom had such a start.", "Of 161 random states and tops on covered faces, a search twice as long from another seed found one lower by over 0.1 eV for 29 (18%), by 1.12 eV at most, and only a higher one for 25. It found one for 1 of the 2 that had none.", "In 14 random cases with no spin in the narrower cells, VASP's r²SCAN+rVV10 gave the saddles' heights over their two ends within 0.008 eV of this program's on average (1.0% of their mean size), and 0.04 eV at worst."], "outcome": "On the lowest proposed path DFT found no saddle, and its start relaxed straight to the products. The top is no stationary point: DFT relaxed it with its reacting coordinates held where PET-MAD's path was highest, and with springs on any other bond within the adsorbate that was about to part.", "entrance": "PET-MAD pressed the molecule through the layer onto the slab and lifted it off in several ways, and DFT relaxed only the highest point of the lowest one or two, with the height of its centre held and springs that keep its bonds from stretching far, which can raise it. A point whose layer then moved by over 0.8 Å is passed over, so the easiest way in may be lower. It lay 3.9 Å from the slab, and at 0.30 eV against the free molecule in rev-vdW-DF2. It was still 1.4 Å above the layer there, so that energy probably comes from bending the molecule or rearranging the layer, which weren't told apart. It may be a real cost of getting ready to bind, or may be the search's. The layer moved by up to 0.6 Å in that relaxation, so a point further in may lie higher.", "in_rev-vdW-DF2": {"apart": {"Al(CH3)3*": "Al to 5 Mo; C to 1 Mo (×2)"}, "along_the_path": {"top": {"eV_against_the_top_on_the_structures_mesh": 0.0, "parting_Al1–C10_Å": 2.82, "bonded": "Al to 5 Mo; C to 1 Mo (×2)"}, "after": {"eV_against_the_top_on_the_structures_mesh": -0.39, "parting_Al1–C10_Å": 3.78, "bonded": "Al to 6 Mo; C to 1 Mo; C to 2 Mo; H to 1 Mo"}}, "at_the_top": {"bonds_to_the_slab_Å": {"Al1–Mo(s)": [2.69, 2.82, 2.84, 3.15, 3.19], "C2–Mo(s)": [2.4], "C10–Mo(s)": [2.19]}, "own_bonds_Å": {"Al1–C2": 2.13, "Al1–C6": 1.99}, "bader_charge_e": -0.25, "bader_charges_e": {"Al1": 1.6, "C2": -0.69, "C6": -0.69, "C10": -0.44}, "work_function_eV": {"the_layer_alone": 4.39, "with_it": 4.29}, "wavenumbers_cm-1": "93i 92 120 125 153 166 194 215 248 268 281 320 383 405 490 503 566 591 634 648 667 1136 1162 1187 1331 1357 1360 1378 1391 1403 2796 2822 2925 2930 2979 3000 3002 3019 3025", "to_the_nearest_spectators_Å": ["H12–I(l) 3.00", "H5–I(l) 3.15", "H7–I(l) 3.27"], "structure_Å": "Al1 0.00 0.00 1.09; C2 0.47 -1.79 2.14; H3 1.44 -1.34 2.41; H4 -0.19 -1.76 3.01; H5 0.74 -2.87 2.01; C6 0.07 1.33 2.56; H7 0.83 2.12 2.44; H8 0.28 0.83 3.52; H9 -0.90 1.83 2.65; C10 -2.59 -0.31 2.15; H11 -1.82 -0.74 2.81; H12 -2.82 0.70 2.51; H13 -3.51 -0.92 2.34; Mo(s) -0.50 0.00 -1.55; Mo(s) 0.56 2.44 -0.83; Mo(s) 2.51 0.55 -0.81; Mo(s) -2.51 -0.78 0.01; Mo(s) -0.41 -2.58 0.05; I(l) -3.44 3.26 1.08; I(l) 3.78 -3.16 1.25; I(l) 3.11 4.46 2.39"}}, "notes": ["The clean face's top is no saddle.", "Where a top lies below the reactants or the products, the barrier is only the rise to the higher of those.", "In RPBE the reactant lies above the free molecule at this structure, so barriers and rates from that state mean little there."], "doubts": ["Some of these results are doubtful; see the notes after them."], "notes_on_the_results": {"doubts": ["In rev-vdW-DF2 3 of 5 starts of Al(CH3)3* didn't stay as they were. The lowest of those became Al(CH3)2* + CH3*, 0.54 eV below the given state, which may be short-lived.", "In rev-vdW-DF2 1 of 5 starts of Al(CH3)3* on the clean face didn't stay as they were. The lowest of those became Al(CH3)2* + CH3*, 0.77 eV below the given state, which may be short-lived."]}, "run_times": ["a search for a fragment's layers with the learned potential PET-MAD (78 atoms): 1,413 s on 16 vCPUs (AMD EPYC).", "anneals by molecular dynamics, and relaxations with a learned potential, and not DFT (72 atoms): 88 s on one shared H100.", "relaxations with a learned potential, and not DFT (72 atoms): 1 s on one shared H100.", "rev-vdW-DF2 relaxation of a slab in our DFT code, 4 runs (72 atoms): 96 to 113 s each on 16 vCPUs (AMD EPYC).", "rev-vdW-DF2 single point on a slab in our DFT code, with a search for lower electronic states, 3 runs (72 to 85 atoms): 29 to 1,105 s each on 16 vCPUs (AMD EPYC, Intel Xeon).", "a search for a fragment's poses with the learned potential PET-MAD (79 atoms): 690 s on 16 vCPUs (AMD EPYC).", "a search for a step's saddles with the learned potential PET-MAD, 2 runs (79 to 85 atoms): 832 to 867 s each on 16 vCPUs (Intel Xeon).", "a search for a fragment's poses among spectators with the learned potential PET-MAD (85 atoms): 539 s on 16 vCPUs (AMD EPYC).", "rev-vdW-DF2 search for a saddle and its ends in our DFT code, with the learned potential PET-MAD choosing the steps (85 atoms): 1,393 s on 16 vCPUs (Intel Xeon).", "r²SCAN+rVV10 single point on a slab in our DFT code, with a search for lower electronic states, 2 runs (72 to 85 atoms): 176 to 238 s each on 16 vCPUs (AMD EPYC).", "optB88-vdW single point on a slab in our DFT code, with a search for lower electronic states, 2 runs (72 to 85 atoms): 90 to 102 s each on 16 vCPUs (AMD EPYC, Intel Xeon).", "RPBE single point on a slab in our DFT code, with a search for lower electronic states, 2 runs (72 to 85 atoms): 70 to 78 s each on 16 vCPUs (AMD EPYC, Intel Xeon).", "rev-vdW-DF2 force constants of an adsorbate by finite differences in our DFT code, 3 runs (85 atoms): 346 to 718 s each on 16 vCPUs (AMD EPYC, Intel Xeon)."]}